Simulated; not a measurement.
{"formula": "Tl2Ag5F12", "space_group": "P-1", "property": "Bader charges", "method": {"name": "r²SCAN, with Bader's analysis of the density", "program": "our DFT code", "known_error": "In our tests on over 100 crystals, our DFT code's and VASP's mean charges of an element differed by 0.01 e in the median, and by about 0.3 e at most, in perchlorates, where our DFT code's match a calculation with all the electrons."}, "notes": ["Sites are numbered by element in the order of the structure's list, and are given only where an element's atoms differ by 0.05 e or more.", "A Bader charge is not an oxidation state: in a salt it's usually smaller, and in an alloy it also counts how the atoms share the space.", "Our own script averages the atoms' charges, and gives any maximum of the density on a bond between two like atoms of a non-metal or metalloid to those atoms.", "The values leave out spin–orbit coupling.", "The remaining notes are on the crystal's structure and ground state.", "r²SCAN can choose the wrong magnetic order, or give one to a crystal that really has none."], "caution": "The crystal's structure or ground state is in some doubt; see the notes after the results.", "values": {"mean_charges_e": {"Tl": 1.94, "Ag": 0.88, "F": -0.69}, "charges_of_unlike_sites_e": {"Ag1": 1.17, "Ag2": 0.79, "Ag3": 0.82}, "mean_basin_volumes_Å3": {"Tl": 14.7, "Ag": 17.7, "F": 13.6}}, "structure": {"cell": {"a": 5.49, "b": 5.591, "c": 9.699, "alpha": 99.87, "beta": 99.35, "gamma": 101.56}, "sites": [["Tl", "2i", 0.2746, 0.1856, 0.4617], ["Ag", "1a", 0, 0, 0], ["Ag", "2i", 0.1939, 0.5961, 0.2008], ["Ag", "2i", 0.3777, 0.6728, 0.8574], ["F", "2i", 0.0271, 0.791, 0.4127], ["F", "2i", 0.0355, 0.2254, 0.2733], ["F", "2i", 0.2061, 0.3438, 0.9649], ["F", "2i", 0.3345, 0.9087, 0.0806], ["F", "2i", 0.4459, 0.5485, 0.6246], ["F", "2i", 0.4849, 0.0559, 0.6359]], "relaxed_in": "r²SCAN", "starting_structure": "a calculated one from the Alexandria database"}, "ground_state": {"method": "r²SCAN", "program": "our DFT code", "energy_above_hull_meV_per_atom": 39, "magnetic_order": "antiferromagnetic", "kind_of_order_is_decided_in_this_method": false}, "notes_on_the_results": {"notes": ["The remaining notes are on the crystal's structure and ground state.", "The crystal's relaxation began in space group C2/m with 19 atoms in the primitive cell, and didn't keep that symmetry.", "The magnetic order is undecided, since the lowest states are too close to rank with confidence.", "The ground state's band edges weren't searched for again with spin–orbit coupling, so its gap with that may be too wide.", "Without a U, the gap in r²SCAN of a compound with moments on an open d shell can be several times too narrow."]}, "run_times": {"this_property": ["Our DFT code, r²SCAN single point with Bader charges (38 atoms, 84 k-points, spin-polarised): 95 s on 16 vCPUs (AMD EPYC)."]}}